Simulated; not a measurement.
{"property": "core-level binding energies and their shifts (XPS)", "surface": "bare Pt(111)", "species": "N (nitrogen atom), adsorbed whole. It is bonded to 3 Pt of the surface, in a hollow with no atom of the next layer beneath it.", "structure_from": "r²SCAN+rVV10 in our DFT code relaxed it, after a search with a learned potential. It's the lowest structure found in which the adsorbate stays whole, and its reactions, which may lead lower, weren't searched for. In that functional it lies at -4.64 eV from the clean slab and the free adsorbate.", "series": ["Core levels after adsorption of single atoms on bare Pt(111), changing the element", "Core levels after adsorption of NHx on bare Pt(111), changing the number of H", "Core levels after adsorption of N on the close-packed faces of bare metals, changing the metal"], "slab": "The slab was cut from the bulk crystal, with 4 atomic layers. The lowest 2 are held at the bulk's places. Here its cell has 64 Pt and N in all, on 1.07 nm², which makes 0.94 of the added species per nm².", "definition": "A binding energy is the energy that takes one electron out of that atom's core shell, with the other electrons relaxed and the nuclei held, as in the main line of an X-ray photoelectron spectrum (XPS). It counts from the Fermi level. For a shift from a gas, the clean face's work function is added. A shift is this line less the other, so that a positive one is a higher binding energy. Its initial-state part is the change in the depth of the shell's Kohn–Sham level without a hole, and its final-state part is the rest, which is negative where the hole is better screened. Satellites, multiplets and vibrations are left out.", "method": "Plane-wave PAW DFT in VASP 6.6.1, in r²SCAN, RPBE and PBEsol, all on that one structure, with a cutoff of 450 eV, real-space projectors, Gaussian smearing of 0.15 eV, a Γ-centred 3×3 mesh, and the Coulomb kernel cut off across the vacuum. The PAW files are Pt and N_GW. Each energy is the difference of two self-consistent total energies, with and without the hole (ΔSCF). The hole is spherical and has no spin, and the rest of the core is frozen. The runs have no spin. The electron goes to the Fermi level. Our own classical correction, for a charge and its mirror image with the calculated dipole, takes out the repulsion of the hole's periodic images. Charges are Bader's, from critic2, and count the hole's own. They're only a rough guide to a shift, since a hole makes its atom's basin swell, and the border between two atoms of one element moves easily. So a species' gain of Bader electrons overstates what the hole draws from the slab, most of all where its atom is bonded to the surface. A bond here is a distance within about 0.4 Å of the sum of two covalent radii.", "scale": "The calculation gives only differences, so each functional is made to match one measured line of each element, which no shift depends on: N 1s at 405.52 eV in NH3 gas (as given by Jana and Herbert, 2023); Pt 4f7/2 at 71.07 eV from the Fermi level in platinum (as given by NIST Technical Note 1289).", "known_errors": "Our lab check was on faces of metals, clean and with atoms or small molecules. r²SCAN missed 19 measured shifts of the substrate's own top atoms by 0.07 eV on average, or 20% of their mean size (RPBE by 0.06 eV and PBEsol by 0.06 eV), and by 0.1 at most, and had the right sign in 15 of the 15 of 0.2 eV or more. It missed 34 binding energies by 0.20 eV on average, or 0.05% (RPBE by 0.26 eV and PBEsol by 0.27 eV), and by 0.7 at most. In a change of those from one species or surface to another it missed by 0.29 eV, or 23% of the changes' mean size. That met our own marks. On the molecules by which we chose the PAW files, r²SCAN's shifts differed on average from those of all-electron PySCF, whose whole core relaxes, by 0.04 eV for N (1%; 8 molecules; 0.02 eV in the final-state part alone) and 0.03 eV for Pt (2%; 3 molecules; 0.05 eV in the final-state part alone). In tests on Al, Cu or Ru, a line moved by 0.02 eV on average and 0.07 at most with the holes twice as far apart, at the same coverage (6 holes, in PBEsol); by 0.01 eV on average and 0.02 at most with a finer k-mesh (6 holes, in PBEsol); by 0.04 eV on average and 0.14 at most with a cutoff of 600 eV and exact projectors (6 holes, in r²SCAN). At the top of a tall species the holes' distance moved one by 0.11 eV. No thicker slab of a metal was tested. No shift of a surface species from a free molecule was checked against measurements, and such a one also has the error of the face's vacuum level. The lines are for this coverage, and include the field of the species in the other cells. In three PBEsol tests outside metals, a quarter of the coverage moved a line by 0.14 to 0.37 eV, or 14 to 27% of the species' change to the vacuum level. A line also depends on its structure: bonds 0.02 Å shorter moved one molecule's Hf 4f by 0.22 eV.", "substrate": {"about": "Its own lines are of a hole in a supercell of 64 atoms of the bulk crystal, at the slab's calculated lattice. The scales' crystals have lattices of their own, so even a pure metal's line can differ a little from the one that sets its scale.", "binding_energy_eV": {"Pt 4f7/2": {"r²SCAN": 71.06, "RPBE": 71.06, "PBEsol": 71.06}}, "clean_face's_work_function_eV": {"r²SCAN": 5.79, "RPBE": 5.53, "PBEsol": 5.84}, "work_function_with_the_species_in_r²SCAN_eV": 5.8}, "lines": [{"line": "N 1s", "atom": "N1", "which_is": "N, bonded to 3 Pt of the surface", "atoms_like_it_with_itself": 1, "bond_lengths_ang": {"surface Pt": [1.93, 1.93, 1.93]}, "height_over_the_clean_face's_outermost_heavy_atom_ang": 1.0, "binding_energy_eV": {"r²SCAN": 397.41, "RPBE": 397.52, "PBEsol": 397.74}, "shifts": [{"from": "free NH3's N bonded to 3 H", "eV": {"r²SCAN": -2.32, "RPBE": -2.47, "PBEsol": -1.95}, "initial-state_part_in_r²SCAN_eV": 3.8, "final-state_part_in_r²SCAN_eV": -6.12}], "in_r²SCAN": {"bader_charge_without_and_with_the_hole_e": [-0.59, -0.76], "species'_gain_of_bader_electrons_with_the_hole": 1.17, "correction_for_the_hole's_images_already_included_eV": 0.0}}, {"line": "Pt 4f7/2", "atom": "Pt2", "which_is": "surface Pt bonded to 9 Pt, and to N of the species", "atoms_like_it_with_itself": 3, "bond_lengths_ang": {"Pt": "2.72 to 2.94", "species N": [1.93]}, "height_over_the_clean_face's_outermost_heavy_atom_ang": 0.1, "binding_energy_eV": {"r²SCAN": 71.53, "RPBE": 71.46, "PBEsol": 71.44}, "shifts": [{"from": "the substrate's own line", "eV": {"r²SCAN": 0.47, "RPBE": 0.4, "PBEsol": 0.38}, "initial-state_part_in_r²SCAN_eV": 0.2, "final-state_part_in_r²SCAN_eV": 0.27}], "in_r²SCAN": {"bader_charge_without_and_with_the_hole_e": [0.21, 0.22], "correction_for_the_hole's_images_already_included_eV": 0.0}}], "agreement_of_the_functionals": {"shifts_whose_sign_they_agree_on": 2, "shifts_whose_sign_they_disagree_on": 0, "their_mean_span": "0.31 eV, or 22% of the shifts' mean size"}, "clean_face's_top_atoms'_binding_energies_in_r²SCAN_eV": ["Pt bonded to 9 Pt, 0.0 Å deep: 70.72", "Pt bonded to 12 Pt, 2.3 Å deep: 71.01"], "structure": {"about": "In Å, with z along the outward normal. The atoms with lines are numbered, and the rest of the species and the slab's nearest atoms follow.", "cell_ang": [[11.102, 0.0, 0.0], [-5.551, 9.615, 0.0], [0.0, 0.0, 18.0]], "atoms": ["N1 0.00 0.00 0.00", "Pt2 -1.47 0.85 -0.92", "Pt 1.47 0.85 -0.92", "Pt 0.00 -1.70 -0.92", "Pt -4.18 0.81 -1.03", "Pt -2.79 3.22 -1.03", "Pt -2.75 1.59 -3.28", "Pt 0.00 3.26 -1.05", "Pt -2.83 -1.63 -1.05", "Pt 0.00 1.60 -3.29", "Pt -1.38 -0.80 -3.29", "Pt 2.83 -1.63 -1.05"]}, "run_times": ["the ground state of a slab in VASP, in PBEsol and then RPBE and then r²SCAN (65 atoms): 1,218 s on 16 vCPUs (AMD EPYC).", "a core hole of a slab in VASP, in PBEsol and then RPBE and then r²SCAN, 2 runs (65 atoms): 1,412 to 1,415 s each on 16 vCPUs (AMD EPYC, Intel Xeon)."]}